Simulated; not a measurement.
{"formula": "ThZr2F12", "space_group": "C2/m", "property": "spin–orbit splittings at the band edges", "method": {"name": "r²SCAN with spin–orbit coupling", "program": "dft", "known_error": "In our tests on 11 semiconductors with no atom heavier than tellurium, r²SCAN's split-off energies were typically 5% under the measured ones (in Carrier and Wei, arXiv:cond-mat/0403409), while its gaps are usually too narrow, and its spin splittings have had only one test against measurement (Sakano et al., arXiv:1205.3005)."}, "notes": ["The bands, and so the gap, were made self-consistent with spin–orbit coupling, with no atom moved.", "The crystal has an inversion, which with time reversal keeps every level twofold, so no band's spins are split.", "Coordinates of k are in the reciprocal axes of the conventional cell.", "The remaining notes are on the crystal's structure and ground state.", "The gap of a halide in r²SCAN is typically 25 to 35% too narrow, by our tests."], "structure": {"cell": {"a": 12.583, "b": 10.548, "c": 7.878, "beta": 127.99}, "sites": [["Th", "4g", 0, 0.2216, 0], ["Zr", "4i", 0.189, 0, 0.5706], ["Zr", "4i", 0.3514, 0, 0.2266], ["F", "2a", 0, 0, 0], ["F", "2c", 0, 0, 0.5], ["F", "4h", 0, 0.3882, 0.5], ["F", "4i", 0.2226, 0, 0.8606], ["F", "4i", 0.2881, 0, 0.4286], ["F", "8j", 0.0668, 0.3734, 0.8659], ["F", "8j", 0.08, 0.139, 0.3365], ["F", "8j", 0.1834, 0.3515, 0.2802], ["F", "8j", 0.212, 0.1441, 0.1123]], "relaxed_in": "r²SCAN", "starting_structure": "a measured one from the Crystallography Open Database"}, "values": {"r²SCAN_gap_without_the_coupling_eV": 6.46, "r²SCAN_gap_with_the_coupling_eV": 6.47, "valence_top_at": "zone-boundary point k = (0, 1, 0)", "conduction_bottom_at": "Γ", "valence_spin_splitting_meV": 0, "valence_spin_splitting_coefficient_α_eV_Å": 0, "conduction_spin_splitting_meV": 0, "conduction_spin_splitting_coefficient_α_eV_Å": 0}, "ground_state": {"method": "r²SCAN", "program": "dft", "energy_above_hull_meV_per_atom": 1, "magnetic_order": "none"}, "notes_on_the_results": {"notes": ["Without the coupling, neither edge is a threefold level that lies clear of the other bands, so no split-off energy is given."]}, "run_times": {"this_property": ["r²SCAN+SOC single point with band energies (30 atoms, 3×3×3 k-mesh, with a search for the band edges over many further k-points): 26 s on 16 vCPUs (AMD EPYC)."]}}